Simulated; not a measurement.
{"formula": "KAl(CO3)(OH)2", "space_group": "Cmcm", "property": "phonon spectrum", "method": {"name": "harmonic phonons by finite displacements in r²SCAN", "program": "The DFT code for the forces and phonopy 4.13 for the interpolation, with our own scripts for the force constants and sums", "known_error": "In our tests of r²SCAN on insulators without moments, the highest optical frequency at Γ, without any longitudinal shift, was typically 1.3% from the measured one (91 crystals) and the entropy at 298 K 1.2% (62), with nine in ten within about 6 and 4%, but one soft polar mode was 30% too low."}, "notes": ["The force constants are from frozen waves at 6 distinct wavevectors, on a superlattice that is at least 11 Å across.", "The LO–TO splitting is from Born charges and ε∞ found by perturbation theory with r²SCAN.", "The optical frequencies at Γ are without the shift of the longitudinal modes.", "The sums over the modes are given whether or not the crystal survives to each temperature, and leave out anharmonicity and thermal expansion.", "An instability between the calculated wavevectors could be missed, as could a weak one to a uniform strain.", "The Debye temperature is that of a Debye spectrum with the same mean frequency, and can lie far from the usual one, which rests on the sound waves.", "The dispersion's lines are in the reciprocal axes of the conventional cell, and run from Γ up to the wave that doubles the primitive cell. A point with * is interpolated, which is least sure for the lowest branches, and can make a real mode imaginary. At ζ = 0 the longitudinal modes have their shift for that direction.", "Wavevectors q are in the reciprocal axes of the conventional cell. After ≡ comes the shortest equivalent one.", "The remaining notes are on the crystal's structure and ground state.", "The gap in r²SCAN is typically 20 to 30% too narrow, by our tests."], "values": {"has_imaginary_modes": false, "highest_frequency_cm-1": 3607, "optical_frequencies_at_gamma_cm-1": [86, 102, 109, 124, 131, 139, 140, 147, 179, 191, 199, 200, 202, 251, 282, 300, 309, 323, 331, 331, 356, 362, 381, 406, 447, 464, 507, 515, 517, 531, 583, 638, 655, 728, 739, 755, 756, 761, 778, 854, 856, 883, 886, 992, 1005, 1011, 1029, 1106, 1107, 1420, 1431, 1488, 1521, 3532, 3541, 3569, 3573], "highest_longitudinal_frequency_at_gamma_cm-1": 3607, "frequencies_at_zone_boundary_cm-1": {"q = (1, 0, 0) ≡ (0, 1, 0)": [29, 48, 90, 107, 110, 124, 127, 129, 134, 148, 161, 176, 179, 192, 195, 196, 254, 301, 310, 319, 323, 327, 334, 355, 374, 380, 380, 451, 479, 514, 517, 531, 540, 573, 638, 656, 731, 736, 750, 752, 764, 777, 856, 858, 881, 902, 993, 1006, 1015, 1028, 1106, 1110, 1414, 1437, 1499, 1616, 3533, 3540, 3585, 3598], "q = (1/2, 1/2, 0)": [29, 49, 94, 97, 100, 118, 124, 131, 140, 142, 156, 182, 196, 196, 199, 199, 259, 300, 304, 309, 323, 334, 339, 352, 356, 380, 394, 456, 468, 505, 514, 517, 531, 570, 643, 694, 729, 734, 753, 762, 807, 815, 826, 854, 868, 880, 1000, 1005, 1008, 1027, 1106, 1108, 1422, 1428, 1519, 1528, 3538, 3556, 3571, 3583], "q = (0, 0, 1/2)": [68, 68, 105, 105, 115, 115, 134, 134, 142, 142, 161, 161, 193, 193, 218, 218, 259, 259, 281, 281, 350, 350, 357, 357, 403, 403, 442, 442, 454, 454, 546, 546, 553, 553, 641, 641, 732, 732, 761, 761, 765, 765, 854, 854, 871, 871, 1003, 1003, 1055, 1055, 1106, 1106, 1463, 1463, 1504, 1504, 3536, 3536, 3569, 3569], "q = (1, 0, 1/2) ≡ (0, 1, 1/2)": [90, 90, 106, 106, 109, 109, 136, 136, 151, 151, 155, 155, 183, 183, 240, 240, 264, 264, 290, 290, 345, 345, 352, 352, 390, 390, 452, 452, 454, 454, 526, 526, 553, 553, 635, 635, 731, 731, 762, 762, 765, 765, 857, 857, 871, 871, 1003, 1003, 1040, 1040, 1106, 1106, 1448, 1448, 1537, 1537, 3536, 3536, 3581, 3581], "q = (1/2, 1/2, 1/2)": [100, 100, 106, 106, 113, 113, 123, 123, 144, 144, 167, 167, 188, 188, 230, 230, 268, 268, 284, 284, 347, 347, 358, 358, 395, 395, 440, 440, 456, 456, 533, 533, 570, 570, 622, 622, 731, 731, 762, 762, 795, 795, 841, 841, 859, 859, 1018, 1018, 1028, 1028, 1106, 1106, 1452, 1452, 1509, 1509, 3545, 3545, 3568, 3568]}, "dispersion_cm-1": {"(ζ, 0, 0)": {"ζ = 0": [0, 0, 0, 86, 102, 124, 131, 136, 139, 140, 147, 179, 199, 200, 202, 212, 251, 282, 300, 309, 323, 331, 347, 356, 362, 381, 406, 447, 464, 507, 515, 517, 531, 583, 655, 704, 728, 739, 755, 756, 761, 794, 855, 875, 883, 886, 992, 1005, 1011, 1029, 1106, 1107, 1420, 1431, 1488, 1521, 3532, 3569, 3569, 3573], "ζ = 1/2*": [30, 56, 86, 96, 99, 112, 130, 132, 133, 152, 155, 193, 194, 196, 198, 198, 258, 300, 301, 309, 323, 333, 345, 352, 356, 381, 389, 456, 469, 505, 514, 517, 531, 570, 643, 693, 731, 732, 753, 762, 806, 815, 826, 853, 869, 880, 1000, 1006, 1007, 1027, 1107, 1108, 1422, 1429, 1507, 1535, 3538, 3557, 3573, 3580], "ζ = 1": [29, 48, 90, 107, 110, 124, 127, 129, 134, 148, 161, 176, 179, 192, 195, 196, 254, 301, 310, 319, 323, 327, 334, 355, 374, 380, 380, 451, 479, 514, 517, 531, 540, 573, 638, 656, 731, 736, 750, 752, 764, 777, 856, 858, 881, 902, 993, 1006, 1015, 1028, 1106, 1110, 1414, 1437, 1499, 1616, 3533, 3540, 3585, 3598]}, "(0, ζ, 0)": {"ζ = 0": [0, 0, 0, 86, 102, 109, 124, 131, 139, 140, 162, 179, 191, 199, 200, 202, 251, 282, 300, 309, 323, 331, 331, 356, 362, 381, 414, 447, 487, 515, 517, 531, 557, 583, 638, 656, 728, 743, 755, 756, 761, 778, 854, 855, 883, 899, 992, 1005, 1011, 1029, 1106, 1111, 1420, 1431, 1488, 1616, 3532, 3541, 3573, 3607], "ζ = 1/2*": [17, 36, 80, 90, 101, 110, 127, 132, 136, 150, 151, 164, 196, 197, 198, 198, 252, 300, 309, 313, 323, 327, 334, 354, 356, 381, 405, 449, 483, 514, 517, 531, 547, 581, 638, 655, 730, 740, 753, 753, 763, 778, 855, 857, 882, 901, 992, 1005, 1013, 1028, 1106, 1111, 1416, 1435, 1493, 1616, 3532, 3541, 3578, 3603], "ζ = 1": [29, 48, 90, 107, 110, 124, 127, 129, 134, 148, 161, 176, 179, 192, 195, 196, 254, 301, 310, 319, 323, 327, 334, 355, 374, 380, 380, 451, 479, 514, 517, 531, 540, 573, 638, 656, 731, 736, 750, 752, 764, 777, 856, 858, 881, 902, 993, 1006, 1015, 1028, 1106, 1110, 1414, 1437, 1499, 1616, 3533, 3540, 3585, 3598]}, "(0, 0, ζ)": {"ζ = 0": [0, 0, 0, 86, 102, 109, 124, 131, 140, 147, 147, 179, 191, 200, 202, 211, 251, 282, 309, 312, 323, 331, 331, 356, 362, 382, 406, 447, 464, 507, 515, 531, 583, 591, 638, 655, 728, 739, 755, 756, 761, 778, 854, 855, 883, 886, 992, 1005, 1029, 1073, 1106, 1107, 1431, 1488, 1491, 1521, 3532, 3541, 3569, 3573], "ζ = 1/4*": [25, 54, 89, 103, 107, 116, 118, 129, 140, 149, 168, 186, 187, 194, 201, 206, 252, 262, 285, 305, 328, 338, 353, 368, 391, 393, 406, 449, 472, 478, 518, 529, 566, 613, 615, 654, 729, 737, 758, 759, 761, 774, 854, 855, 877, 878, 996, 1005, 1037, 1068, 1106, 1106, 1442, 1479, 1497, 1515, 3533, 3539, 3569, 3572], "ζ = 1/2": [68, 68, 105, 105, 115, 115, 134, 134, 142, 142, 161, 161, 193, 193, 218, 218, 259, 259, 281, 281, 350, 350, 357, 357, 403, 403, 442, 442, 454, 454, 546, 546, 553, 553, 641, 641, 732, 732, 761, 761, 765, 765, 854, 854, 871, 871, 1003, 1003, 1055, 1055, 1106, 1106, 1463, 1463, 1504, 1504, 3536, 3536, 3569, 3569]}}, "density_of_states": {"bin_width_cm-1": 200, "percent_of_modes": [24, 19, 13, 13, 8, 9, 0, 7, 0, 0, 0, 0, 0, 0, 0, 0, 0, 7, 0]}, "mean_frequency_cm-1": 754, "mean_frequency_by_element_cm-1": {"K": 123, "Al": 427, "H": 1714, "C": 1018, "O": 509}, "debye_temperature_of_the_mean_frequency_K": 1446, "widest_gap_cm-1": 1916, "branch_groups": [{"branches": 16, "range_cm-1": [0, 243], "kinetic_energy_percent": {"O": 50, "K": 37}}, {"branches": 20, "range_cm-1": [251, 704], "kinetic_energy_percent": {"O": 70, "Al": 23}}, {"branches": 2, "range_cm-1": [728, 743], "kinetic_energy_percent": {"O": 93}}, {"branches": 4, "range_cm-1": [750, 815], "kinetic_energy_percent": {"O": 48, "H": 41}}, {"branches": 4, "range_cm-1": [826, 902], "kinetic_energy_percent": {"H": 51, "C": 36, "O": 12}}, {"branches": 4, "range_cm-1": [992, 1073], "kinetic_energy_percent": {"H": 92}}, {"branches": 2, "range_cm-1": [1105, 1111], "kinetic_energy_percent": {"O": 99}}, {"branches": 4, "range_cm-1": [1414, 1616], "kinetic_energy_percent": {"C": 71, "O": 28}}, {"branches": 4, "range_cm-1": [3532, 3607], "kinetic_energy_percent": {"H": 94}}], "zero_point_energy_meV_per_atom": 140.2, "vibrational_free_energy_meV_per_atom": {"50 K": 140, "100 K": 139, "200 K": 132, "298 K": 120, "600 K": 55, "1000 K": -78}, "vibrational_entropy_J_per_K_mol_atoms": {"50 K": 1.1, "100 K": 3.9, "200 K": 9.5, "298 K": 14.4, "600 K": 26.3, "1000 K": 36.9}, "isochoric_heat_capacity_J_per_K_mol_atoms": {"50 K": 2.4, "100 K": 5.8, "200 K": 10.7, "298 K": 14.1, "600 K": 19.4, "1000 K": 21.9}, "isochoric_specific_heat_at_298_K_J_per_g_K": 0.881, "mean_on_site_force_constant_N_per_m": {"K": 40, "Al": 352, "H": 268, "C": 911, "O": 422}, "rms_displacement_along_one_axis_at_298_K_Å": {"K": 0.142, "Al": 0.106, "H": 0.162, "C": 0.108, "O": 0.123}, "rms_displacement_along_one_axis_at_0_K_Å": {"K": 0.063, "Al": 0.048, "H": 0.128, "C": 0.054, "O": 0.062}, "rms_displacement_by_axis_at_298_K_Å": {"K": {"a": 0.168, "b": 0.125, "c": 0.128}, "Al": {"a": 0.138, "b": 0.093, "c": 0.079}, "H": {"a": 0.182, "b": 0.143, "c": 0.158}, "C": {"a": 0.131, "b": 0.088, "c": 0.1}, "O": {"a": 0.159, "b": 0.099, "c": 0.101}}}, "structure": {"cell": {"a": 6.272, "b": 11.956, "c": 5.641}, "sites": [["K", "4c", 0, 0.3419, 0.25], ["Al", "4a", 0, 0, 0], ["H", "8g", 0.2127, 0.5803, 0.25], ["C", "4c", 0, 0.788, 0.25], ["O", "4c", 0, 0.6819, 0.25], ["O", "8f", 0, 0.1584, 0.5505], ["O", "8g", 0.1998, 0.0131, 0.25]], "relaxed_in": "r²SCAN", "starting_structure": "a calculated one from the Materials Project"}, "ground_state": {"method": "r²SCAN", "program": "dft", "energy_above_hull_meV_per_atom": 0, "magnetic_order": "none"}, "notes_on_the_results": {"notes": ["The zone's boundary is listed only where a wave doubles the cell. The softest mode there has 58% of its kinetic energy on O, 23% on Al and 16% on K, and moves the atoms mostly along a."]}, "run_times": {"this_property": ["r²SCAN single point, 23 runs (20 atoms, 48 k-points): 13 to 19 s each on 4 vCPUs (AMD EPYC), summing to 5.9 min.", "r²SCAN single point, 64 runs (40 atoms, 24 k-points): 7 to 13 s each on 16 vCPUs (AMD EPYC), summing to 10 min.", "r²SCAN DFPT permittivity and Born charges with their ground state (20 atoms, 48 k-points, further k-points of its own for the field's response): 8 s on 16 vCPUs (AMD EPYC).", "phonopy, phonon spectrum and thermal properties from given force constants (20 atoms): 6 s on 4 vCPUs (AMD EPYC).", "phonopy, phonon density of states from given force constants (20 atoms): 3 s on 4 vCPUs (AMD EPYC).", "phonopy, phonon dispersion from given force constants (20 atoms): 2 s on 4 vCPUs (AMD EPYC).", "Together these used 3.2 vCPU-hours."]}}